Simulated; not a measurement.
{"formula": "CaAlF5", "space_group": "C2/c", "property": "lattice thermal conductivity", "of": {"temperature_K": 300}, "method": {"name": "the phonons' Boltzmann equation with three-phonon, four-phonon and isotope scattering, and wave-like tunnelling between branches, on forces from r²SCAN", "program": "The DFT code, phono3py 4.13 and FourPhonon 1.3, with our own scripts for the force constants", "known_error": "In our test of r²SCAN near 300 K on 44 crystals that are bonded in three dimensions, it lay typically 13% above single crystals' measured values and 50% above polycrystals', and one in ten was off by a factor of 2."}, "notes": ["The conductivity is a mean over directions, for the perfect lattice as it is at 0 K, whether or not that survives to this temperature.", "The force constants were fitted to the forces in 100 randomly displaced supercells, with Born charges found by perturbation theory with r²SCAN.", "The strongest bonds set the cubic forces' share, which says little of a loosely held atom.", "The carriers' medians are weighted by the heat that each mode carries, and that of the free path needn't be the product of the other two. These medians follow whichever modes still carry the heat, so more scattering can raise them.", "Branches are counted from the lowest at each wavevector.", "The phonons' mesh has 630 wavevectors, and a listed mode's share of the heat is that of all its equivalent wavevectors together. The modes nearest Γ also stand for the longer waves that the mesh misses, so their shares, and those of the lowest frequencies, depend on the mesh. The four-phonon rates are sampled at random, so the lifetime and share of a mode that is scattered mostly that way can be far off.", "Tunnelling between branches is in the conductivity, and is left out of the shares of the heat and of the medians.", "The grains' walls are taken to scatter every phonon. The values by axis within one grain have the bulk crystal's tunnelling.", "An element's sites are numbered in the order in which the structure lists them.", "Wavevectors q are in the reciprocal axes of the conventional cell.", "The remaining notes are on the crystal's structure and ground state.", "The gap of a halide in r²SCAN is typically 25 to 35% too narrow, by our tests."], "values": {"conductivity_W_per_m_K": 4.7, "conductivity_by_axis_W_per_m_K": {"a": 5.3, "b": 3.2, "c": 5.5}, "isotopically_pure_conductivity_W_per_m_K": 4.7, "conductivity_in_100_nm_grains_W_per_m_K": 3.9, "conductivity_by_axis_within_one_100_nm_grain_W_per_m_K": {"a": 4.2, "b": 2.6, "c": 4.9}, "frequency_below_which_heat_is_carried_in_100_nm_grains_cm-1": {"50%": 103, "90%": 400}, "percent_of_heat_by_the_lowest_three_branches_in_100_nm_grains": 38, "lattice_thermal_diffusivity_mm2_per_s": 1.8, "isochoric_heat_capacity_MJ_per_m3_K": 2.54, "heat_carriers": {"median_free_path_nm": 7.0, "median_speed_km_per_s": 3.7, "median_lifetime_ps": 2.1, "percent_of_heat_capacity_that_carries_half_the_heat": 2.1}, "frequency_below_which_heat_is_carried_cm-1": {"50%": 85, "90%": 376}, "percent_of_heat_by_frequency_cm-1": {"0 to 50": 31, "50 to 100": 27, "100 to 150": 17, "150 to 200": 5, "200 to 250": 4, "250 to 300": 4, "300 to 350": 2, "350 to 400": 3, "400 to 450": 3, "over 450": 5}, "percent_of_heat_by_branch": {"1": 24, "2": 16, "3": 8, "4": 6, "5": 7, "6": 8, "7 to 42": 30}, "modes_that_carry_the_most_heat": [{"branch": 1, "at": "q = (0, 1/9, 1/7)", "equivalent_wavevectors": 4, "frequency_cm-1": 34, "speed_km_per_s": 7.4, "lifetime_ps": 16, "percent_of_heat": 4.8}, {"branch": 2, "at": "q = (0, 0, 1/7)", "equivalent_wavevectors": 2, "frequency_cm-1": 31, "speed_km_per_s": 8.3, "lifetime_ps": 18, "percent_of_heat": 4.0}, {"branch": 1, "at": "q = (0, 2/9, 1/7)", "equivalent_wavevectors": 4, "frequency_cm-1": 41, "speed_km_per_s": 6.1, "lifetime_ps": 13, "percent_of_heat": 2.1}, {"branch": 2, "at": "q = (1/5, 1/9, 0)", "equivalent_wavevectors": 4, "frequency_cm-1": 46, "speed_km_per_s": 6.0, "lifetime_ps": 8.8, "percent_of_heat": 1.8}, {"branch": 1, "at": "q = (1/5, 1/9, −2/7)", "equivalent_wavevectors": 4, "frequency_cm-1": 38, "speed_km_per_s": 5.8, "lifetime_ps": 12, "percent_of_heat": 1.8}, {"branch": 1, "at": "q = (1/5, 1/9, 0)", "equivalent_wavevectors": 4, "frequency_cm-1": 33, "speed_km_per_s": 3.9, "lifetime_ps": 19, "percent_of_heat": 1.6}, {"branch": 2, "at": "q = (0, 1/9, 1/7)", "equivalent_wavevectors": 4, "frequency_cm-1": 36, "speed_km_per_s": 3.8, "lifetime_ps": 20, "percent_of_heat": 1.5}, {"branch": 1, "at": "q = (1/5, 1/9, −1/7)", "equivalent_wavevectors": 4, "frequency_cm-1": 37, "speed_km_per_s": 3.7, "lifetime_ps": 18, "percent_of_heat": 1.5}], "heat_capacity_weighted_anharmonic_linewidth_percent_of_frequency": 3.8, "that_linewidth_without_four_phonon_scattering_percent": 2.4, "cubic_forces_at_classical_thermal_displacements_percent_of_harmonic": 16, "four_phonon_percent_of_heat_carrying_phonons_scattering": 24, "tunnelling_percent_of_conductivity": 13}, "structure": {"cell": {"a": 8.722, "b": 6.311, "c": 7.324, "beta": 114.95}, "sites": [["Ca", "4e", 0, 0.4553, 0.25], ["Al", "4a", 0, 0, 0], ["F", "4e", 0, 0.0598, 0.25], ["F", "8f", 0.0123, 0.2836, 0.9725], ["F", "8f", 0.2219, 0.0188, 0.6139]], "relaxed_in": "r²SCAN", "starting_structure": "a measured one from the Crystallography Open Database"}, "ground_state": {"method": "r²SCAN", "program": "dft", "energy_above_hull_meV_per_atom": 5, "magnetic_order": "none"}, "notes_on_the_results": {"notes": ["The conductivity would be 50% higher without four-phonon scattering, and 1% lower in the relaxation-time approximation. The rise without four-phonon scattering is more than those collisions' share suggests, partly since it rests on modes with little other scattering, which are sampled coarsely.", "Our own correction for the longest sound waves, which phono3py's mesh samples poorly, gives 9% of the conductivity.", "Tunnelling isn't calculated again for the mean values without four-phonon scattering, with one isotope of each element and in grains, but is held at 0.59 W/(m K).", "By the fitted force constants, the lowest optical mode at Γ is 47 cm⁻¹, with 100% of its kinetic energy on F (52% on F3 and 48% on F2); and the lowest mode of the waves that double the cell, at q = (1/2, 1/2, 0), is 45 cm⁻¹, with 100% of its kinetic energy on F (58% on F3 and 23% on F1).", "A separate calculation of its harmonic spectrum, by frozen waves, found no imaginary mode at its own wavevectors."]}, "run_times": {"this_property": ["Drawing of randomly displaced supercells: 2 s on 4 vCPUs (Intel Xeon).", "r²SCAN single point, 44 runs: from 11 s (70 atoms, 2 k-points) to 22 s (70 atoms, 4 k-points) on 4 vCPUs (AMD EPYC), summing to 12 min.", "r²SCAN single point, 60 runs: from 7 s (56 atoms, 2×2×2 k-mesh) to 25 s (70 atoms, 2×2×2 k-mesh) on 16 vCPUs, summing to 11 min.", "r²SCAN DFPT permittivity and Born charges with their ground state (14 atoms, 60 k-points, further k-points of its own for the field's response): 8 s on 16 vCPUs (AMD EPYC).", "phono3py and FourPhonon, phonon Boltzmann transport with three-phonon scattering and randomly sampled four-phonon processes, after a fit of force constants to given forces (14 atoms, 630 three-phonon q-points): 7.5 min on 16 vCPUs (AMD EPYC).", "Together these used 5.8 vCPU-hours."]}}